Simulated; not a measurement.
{"formula": "Bi2Te2S", "space_group": "R-3m", "property": "effective masses", "method": {"name": "HSE06 with spin–orbit coupling and without phonons, as the bare bands' conductivity masses, averaged over each edge's carriers at 300 K", "program": "dft"}, "notes": ["The remaining notes are on the crystal's structure and ground state.", "The ground state's two gaps alone don't show whether spin–orbit coupling has inverted the bands.", "Without spin–orbit coupling, the gap in r²SCAN+rVV10 of a compound of Pb, Bi or Po can be far wider than the real one, as it is in PbTe and Bi₂Te₃.", "With spin–orbit coupling a gap in r²SCAN+rVV10 is usually too narrow, unless the bands are inverted, so it needn't be nearer the real one than the gap without."], "caution": "Some of these results are doubtful; see the notes after them.", "structure": {"cell": {"a": 4.256, "c": 30.54}, "sites": [["Bi", "6c", 0, 0, 0.3901], ["Te", "6c", 0, 0, 0.2185], ["S", "3a", 0, 0, 0]], "relaxed_in": "r²SCAN+rVV10", "starting_structure": "a measured one from the Crystallography Open Database"}, "values": {"electron_mass_mₑ": 0.11, "electron_mass_in_the_lightest_direction_mₑ": 0.077, "electron_mass_in_the_heaviest_direction_mₑ": 0.72, "electron_density_of_states_mass_mₑ": 0.14, "effective_density_of_conduction_states_at_300_K_per_cm3": 1.4e+18, "hole_mass_mₑ": 0.34, "hole_mass_in_the_lightest_direction_mₑ": 0.28, "hole_mass_in_the_heaviest_direction_mₑ": 0.65, "hole_density_of_states_mass_mₑ": 0.45, "effective_density_of_valence_states_at_300_K_per_cm3": 7.5e+18}, "ground_state": {"method": "r²SCAN+rVV10", "program": "dft", "energy_above_hull_meV_per_atom": 0, "magnetic_order": "none"}, "notes_on_the_results": {"notes": ["Electrons at 300 K, from the DFT code's levels in HSE06, with spin–orbit coupling. The sums are on a k-mesh of 43,200 points, which is filled where there are carriers. HSE06's levels were found at 25 distinct points, and give a gap of 0.18 eV. The electrons lie in one valley at Γ.", "Over all their valleys, the conductivity mass is 0.077 mₑ in the ab plane and 0.72 along c, with a harmonic mean of 0.11. The density-of-states mass is 0.14 mₑ, and so the complexity factor is 1.5, which is that mass over the conductivity mass's harmonic mean in all three directions, both unrounded, to the power 3/2. Among the calculated states within 0.1 eV of the edge, the next band lies at least 1.17 eV higher at the same wavevector.", "The least direct gap is only 0.18 eV. Light masses often go nearly as that gap, and then share HSE06's error in it. Their mean at 300 K can be well above the mass at the edge itself.", "Holes at 300 K, from the DFT code's levels in HSE06, with spin–orbit coupling. The sums are on a k-mesh of 34,848 points, which is filled where there are carriers. HSE06's levels were found at 205 distinct points, and give a gap of 0.18 eV. The holes lie in one valley at Γ.", "Over all their valleys, the conductivity mass is 0.28 mₑ in the ab plane and 0.65 along c, with a harmonic mean of 0.34. The density-of-states mass is 0.45 mₑ, and so the complexity factor is 1.5, which is that mass over the conductivity mass's harmonic mean in all three directions, both unrounded, to the power 3/2. Among the calculated states within 0.1 eV of the edge, the next band lies at least 0.45 eV lower at the same wavevector.", "The remaining notes are on the crystal's structure and ground state.", "Learned potentials relaxed some other structures of this formula and put them higher, and DFT didn't calculate them, so one may still be lower."], "on_the_method": {"known_error": "We have no test on so narrow a gap, and in our tests on 15 crystals without moments and with gaps over 1 eV, HSE06's electron masses were typically 10% from the measured ones, while holes' are less sure."}}, "run_times": {"this_property": ["HSE06 single point with band energies (5 atoms, 100 k-points, bands at 3 k-points): 44 s on 16 vCPUs (Intel Xeon).", "r²SCAN single point with band energies, 2 runs (5 atoms, 49 k-points, bands at 56 k-points): 9 to 11 s each on 4 vCPUs (Intel Xeon).", "r²SCAN+SOC single point with band energies, 11 runs (5 atoms, 49 k-points): from 15 s (bands at 64 k-points) to 34 s (bands at 98 k-points) on 16 vCPUs, summing to 4.6 min.", "r²SCAN+SOC single point with band energies, 15 runs (5 atoms, 49 k-points): from 25 s (bands at 8 k-points) to 60 s (bands at 35 k-points) on 4 vCPUs (Intel Xeon), summing to 9.6 min.", "HSE06+SOC single point with band energies, 14 runs (5 atoms, 50 k-points): from 70 s (bands at 1 k-point) to 16 min (bands at 22 k-points) on 16 vCPUs, summing to 1.8 h.", "Together these used 31 vCPU-hours."]}}